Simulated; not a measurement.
{"formula": "HfZrO4", "space_group": "P-4m2", "property": "point defect", "of": {"defect": "Fe on Hf's site"}, "method": {"name": "r²SCAN supercell at one k-point, searched from several starting structures in PBEsol, corrected for its size, and set against HSE06's band edges", "program": "VASP 6.6.1, with our DFT code for the band edges and the permittivity, and pydefect 0.10.1 for the correction", "known_error": "Twenty-nine levels of Ti to Cu, nearly all in tetrahedral semiconductors, were 0.2 eV from measured ones on average, but both in gaps of over 3.5 eV were 0.8 too high; formation energies were 0.5 eV off for Schottky and Frenkel pairs, nearly all in halides, and a like calculation of neutral oxygen vacancies was 0.8 eV off."}, "notes": ["Charges from +4 to −4 were calculated, in a supercell of 60 atoms whose images lie 9.6 Å apart. There, at one mean-value k-point, away from Γ, VASP relaxed 46 defect structures with PBEsol, and then, with r²SCAN, the best at each charge that the defect held. A relaxation stops, often at its first step in the second functional, once it is predicted to gain under 4 meV more in the first or 8 meV in the second, and that gain is counted. One that runs out of steps may have up to 50 meV left. The size correction (after Kumagai and Oba) uses a static permittivity of 17 to 104 by axis.", "Only the nearest neighbours are listed, so longer bonds may be left out.", "The remaining notes are on the crystal's structure and ground state.", "The gap in r²SCAN is typically 20 to 30% too narrow, by our tests."], "caution": "Some of these results are doubtful; see the notes after them.", "structure": {"cell": {"a": 3.589, "c": 5.215}, "sites": [["Hf", "1a", 0, 0, 0], ["Zr", "1c", 0.5, 0.5, 0.5], ["O", "2g", 0, 0.5, 0.1951], ["O", "2g", 0, 0.5, 0.6979]], "relaxed_in": "r²SCAN", "starting_structure": "an ordered model of a disordered alloy, made by putting other elements into a structure from the Materials Project or the Crystallography Open Database and relaxing it with the learned potential PET-OMat"}, "values": {"stable_charges": null, "transition_levels": null}, "ground_state": {"method": "r²SCAN", "program": "our DFT code", "energy_above_hull_meV_per_atom": 38, "magnetic_order": "none"}, "notes_on_the_results": {"notes": ["The band edges are HSE06's, by our DFT code, 6.0 eV apart. Aligned by the mean electrostatic potential, HSE06's valence-band top lies 0.69 eV below r²SCAN's, and its conduction-band bottom 0.43 eV above r²SCAN's, whose gap is 4.84 eV with the supercell's settings. These values leave out spin–orbit coupling, which hardly changes the ground state's gap. Unless it is said below, a deep level stays put while those edges move, so its depth changes by that edge's shift.", "The defect's levels aren't settled, since at a charge of −4 the whole cell rearranged. Started from the same rearrangement, the perfect supercell gains nothing that matters in PBEsol, so the rearrangement is the defect's own, and reaches too far for this cell.", "The study goes on without counting those runs of the defect, so none of the numbers below is settled. As the Fermi level rises through the gap, the defect's charge goes from +4 to +3, then +1, then −1, then −2, then −4. (+4/+3) lies 0.34 eV above the valence-band top and 5.62 eV below the conduction-band bottom. (+3/+1) lies 1.09 eV above the valence-band top and 4.87 eV below the conduction-band bottom. It takes more than one electron at once, but there the charge +2 lies 0.05 eV higher, so near that a negative U isn't shown. (+1/−1) lies 1.40 eV above the valence-band top and 4.56 eV below the conduction-band bottom. It takes more than one electron at once, but there the charge 0 lies 0.05 eV higher, so near that a negative U isn't shown. (−1/−2) lies 3.76 eV above the valence-band top and 2.20 eV below the conduction-band bottom. (−2/−4) lies 5.35 eV above the valence-band top and 0.61 eV below the conduction-band bottom. It takes more than one electron at once (negative U), and there the charge −3 lies 0.30 eV higher.", "At a charge of −2, with four unpaired electrons and 93% of the atoms' spin on one Fe, it has 6 O at 2.04 to 2.39 Å, where Hf had 8 O at 2.06 to 2.39 Å (of which 2 O are now 2.77 Å away). At a charge of −1, with five unpaired electrons and 85% of the atoms' spin on one Fe, it has 4 O at 1.94 Å, where Hf had 8 O at 2.06 to 2.39 Å (of which 4 O are now 2.61 to 2.66 Å away). At a charge of −4, with two unpaired electrons and 80% of the atoms' spin on one Fe, it has 4 O at 1.98 to 2.12 Å, where Hf had 8 O at 2.06 to 2.39 Å (of which 4 O are now 3.10 to 3.53 Å away), and lies 1.2 Å off the site. At a charge of +1, with three unpaired electrons and 86% of the atoms' spin on one Fe, it has 6 O at 1.80 to 2.08 Å, where Hf had 8 O at 2.06 to 2.39 Å (of which 2 O are now 3.07 Å away), and lies 0.3 Å off the site. At a charge of +3, with one unpaired electron and 75% of the atoms' spin on one Fe, it has 6 O at 1.75 to 2.06 Å, where Hf had 8 O at 2.06 to 2.39 Å (of which 2 O are now 3.00 to 3.09 Å away), and lies 0.7 Å off the site, and one O atom has moved 1.2 Å off its site.", "Formation energy, not settled: 0.47 eV with the Fermi level in mid-gap (−1.86 eV at the valence-band top and −5.93 eV at the conduction-band bottom), under the conditions of growth that favour the defect most, with chemical potentials, counted from the elements at 0 K, of −2.57 eV for Fe and −9.21 eV for Hf, in equilibrium with O₂ gas at 1000 K and 1 bar, solid ZrO₂ from the Materials Project and solid Fe₂O₃ from the Materials Project. Where the energy is below zero, the defect would form until it had moved the Fermi level. These energies put the crystal 38 meV per atom above its competing phases of other formulas, so it is taken as level with them, which narrows the chemical potentials' range or fixes them.", "At a charge of −2 the defect can capture a hole from the valence-band top, which frees 3.76 eV. Its luminescence isn't settled, since its levels aren't, so these numbers are only for information. The atoms then move, by 4.7 amu^½ Å in mass-weighted distance, and give 1.04 eV to phonons, so the emission peaks at 2.72 eV. Of that relaxation, 0.43 eV is the correction for the cell's size, mostly for the ions' polarisation beyond it. The motion and its forces are only those within the cell. By the forces that set off that motion, the phonons' mean energy is 55 meV, and so the Huang–Rhys factor is 19. That makes the band 0.56 eV wide at half its height in the cold, and 0.63 eV at 300 K. The two states' parabolas cross 1.8 eV up, which is the classical barrier to capture without light. Any error in HSE06's gap passes into these energies.", "At a charge of −3 and −4 at least one starting structure didn't settle, or rearranged the whole cell, and is left out. Where Fe has a partly filled d or f shell, its levels are less sure, since r²SCAN misplaces such a shell.", "These further numbers aren't settled. Another state at a charge of −4 isn't counted, since the whole cell rearranged. If it is counted, then by r²SCAN's own states, at +4, +3, +2, +1, 0, −1, −2, −3 and −4, the uncounted state at a charge of −4 misses being stable by 0.06 eV."]}, "run_times": {"this_property": ["Our DFT code, r²SCAN single point (6 atoms, 150 k-points): 4 s on 4 vCPUs (AMD EPYC).", "Our DFT code, HSE06 single point with band energies (6 atoms, 72 k-points, bands at 2 k-points): 11 s on 16 vCPUs (AMD EPYC).", "Our DFT code, r²SCAN single point with band energies (6 atoms, 256 k-points, bands at 4 k-points): 5 s on 4 vCPUs (AMD EPYC).", "Our DFT code, r²SCAN DFPT Γ-point phonons, permittivity and Born charges with their ground state (6 atoms, 150 k-points, further k-points of its own for the field's response): 18 s on 4 vCPUs (AMD EPYC).", "pydefect, finite-size charge corrections, 54 runs: 2 to 3 s each on 4 vCPUs, summing to 2.0 min.", "Its runs, timed or not, include those on the perfect crystal, and any on an element, but not those behind its hull of competing phases."]}}